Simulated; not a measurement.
{"formula": "Nb2Te6I", "space_group": "P2_1/c", "property": "relaxed structure and formation energy", "method": {"name": "r²SCAN+rVV10", "program": "dft", "known_error": "On layered crystals in our tests, it missed measured formation enthalpies by 0.08 eV per atom and volumes by 1.9% on average. Its competing phases and elements may have used any of our builds. Put on one zero, their energies agreed within 0.13 meV per atom in nine of ten, but about one magnetic run in fifty ended in another state."}, "notes": ["A learned potential took the relaxation's first steps, and DFT finished it. No distortion of lower symmetry was looked for, except any that an order of spins or orbitals brings, so the crystal may be unstable against one.", "The values with spin–orbit coupling rest on a further run, with no atom moved. All the others leave it out.", "The hull is built from a list of measured and predicted phases of these elements, in the same method. Most of those were relaxed by a learned potential and then loosely by DFT, which in a few left the potential's cell as it was.", "In our tests the cohesive energies of 22 transition metals missed by 0.4 eV per atom on average, and a compound carries its elements' errors in proportion.", "A label such as Nb1 counts that element's sites, in the structure's order.", "The formation energy is relative to bcc Nb, trigonal Te and solid I₂.", "Our list of phases has no other structure of this formula, so none was compared.", "Without spin–orbit coupling, a narrow gap in r²SCAN+rVV10 of a compound of Sb, Te, Hg or Tl can be too wide as well as too narrow."], "caution": "Some of these results are doubtful; see the notes after them.", "values": {"formation_energy_eV_per_atom": -0.452, "energy_above_hull_meV_per_atom": 0, "cohesive_energy_eV_per_atom": 3.79, "band_gap_eV": 0.66, "gap_is_direct": true, "least_direct_gap_eV": 0.66, "density_g_per_cm3": 6.37, "volume_Å3_per_atom": 31.22, "magnetic_order": "none", "formation_energy_with_spin_orbit_eV_per_atom": -0.445, "band_gap_with_spin_orbit_eV": 0.6, "least_direct_gap_with_spin_orbit_eV": 0.6, "dimensions_of_bonding": 2, "is_polar": false, "nearest_neighbours_Å": {"Nb–Te": 2.73, "Te–Te": 2.77, "Nb–I": 2.88}, "neighbours": {"Nb1": "6 Te at 2.73 to 2.99 Å, 2 Nb at 2.83 and 3.19 Å and 1 I at 2.88 Å", "Nb2": "8 Te at 2.83 to 3.03 Å and 2 Nb at 3.19 and 3.26 Å", "Te1": "2 Nb at 2.83 and 2.95 Å and 2 Te at 2.84 and 3.28 Å", "Te2 and Te6": "2 Nb at 2.73 to 3.03 Å and 1 Te at 2.77 to 2.80 Å", "Te3": "3 Nb (1 at 2.77, 1 at 2.92 and 1 at 2.99 Å) and 1 Te at 3.28 Å", "Te4": "1 Te at 2.80 Å and 3 Nb (1 at 2.86, 1 at 2.95 and 1 at 2.99 Å)", "Te5": "1 Te at 2.77 Å, 2 Nb at 2.84 and 2.86 Å and 1 I at 3.30 Å", "I": "1 Nb at 2.88 Å and 1 Te at 3.30 Å (Nb–I–Te 108°)"}, "lowest_mixture_of_other_formulas": [{"formula": "NbTe4", "space_group": "P4/ncc", "share_of_atoms": 0.754, "formation_energy_eV_per_atom": -0.385, "structure_is_from": "the Materials Project"}, {"formula": "Nb3TeI7", "space_group": "P6_3mc", "share_of_atoms": 0.175, "formation_energy_eV_per_atom": -0.676, "structure_is_from": "the Materials Project"}, {"formula": "NbTe2", "space_group": "C2/m", "share_of_atoms": 0.071, "formation_energy_eV_per_atom": -0.547, "structure_is_from": "the Materials Project"}], "energy_above_that_mixture_meV_per_atom": -4}, "structure": {"cell": {"a": 9.26, "b": 13.567, "c": 9.673, "beta": 112.33}, "sites": [["Nb", "4e", 0.0244, 0.0247, 0.3686], ["Nb", "4e", 0.3252, 0.5073, 0.3711], ["Te", "4e", 0.0454, 0.0675, 0.9119], ["Te", "4e", 0.1249, 0.6909, 0.2729], ["Te", "4e", 0.1506, 0.1424, 0.6416], ["Te", "4e", 0.2585, 0.6018, 0.0889], ["Te", "4e", 0.4161, 0.5897, 0.6623], ["Te", "4e", 0.4564, 0.1662, 0.0311], ["I", "4e", 0.313, 0.0837, 0.3463]], "relaxed_in": "r²SCAN+rVV10", "before_relaxation": {"source": "a calculated one from the Materials Project", "space_group": "P2_1/c", "cell": {"a": 9.384, "b": 14.079, "c": 9.771, "beta": 112.61}, "sites": [["Nb", "4e", 0.0247, 0.0244, 0.3693], ["Nb", "4e", 0.3251, 0.5077, 0.3709], ["Te", "4e", 0.0456, 0.0641, 0.9106], ["Te", "4e", 0.1257, 0.6852, 0.2702], ["Te", "4e", 0.1492, 0.1368, 0.6432], ["Te", "4e", 0.2575, 0.599, 0.0895], ["Te", "4e", 0.418, 0.5857, 0.6618], ["Te", "4e", 0.4565, 0.1607, 0.0281], ["I", "4e", 0.3119, 0.0812, 0.3487]]}}, "notes_on_the_results": {"notes": ["With a gap as narrow as this crystal's, r²SCAN+rVV10 can put the wrong valley lowest, as it does in Ge.", "Through its 6 Te and 1 I, Nb1 shares faces with 2 Nb, and an edge with 1 Nb. Through its 8 Te, Nb2 shares faces with 2 Nb, and an edge with 1 Nb.", "The strongest bonds, judged by their lengths, form layers, and the shortest contact between those is Te–Te at 3.73 Å.", "The relaxed crystal is itself among the listed phases, one from the Materials Project, and the Materials Project or the COD lists a sample in its space group.", "No moments survive from a start with parallel spins.", "The band gap is direct, at Γ.", "Spin–orbit coupling changes the gap by at most a third, and on average narrows the direct gaps by under a third of the least one, so the bands are taken not to be inverted by it. Its band edges weren't searched for again with spin–orbit coupling, so its gap with that may be too wide."]}, "run_times": {"relaxation_and_ground_state": ["The learned potential PET-MAD, first guess at the structure, which DFT may not use (36 atoms): 12 s on 4 vCPUs (Intel Xeon).", "r²SCAN+rVV10 single point, 3 runs (36 atoms): from 10 s (12 k-points) to 60 s (64 k-points) on 16 vCPUs, summing to 2.0 min.", "r²SCAN+rVV10 relaxation, 2 runs (36 atoms): 57 s (40 k-points, 2 steps) and 91 s (20 k-points, 9 steps) on 16 vCPUs (Intel Xeon).", "r²SCAN+rVV10 single point with band energies, 2 runs (36 atoms, 24 k-points): 54 s (bands at 22 k-points) and 93 s (bands at 69 k-points) on 16 vCPUs (Intel Xeon).", "r²SCAN+rVV10+SOC single point with band energies (36 atoms, 12 k-points, bands at 12 k-points): 3.4 min on 16 vCPUs (Intel Xeon).", "Together these used 2.8 vCPU-hours."]}}